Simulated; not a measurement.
{"formula": "MnTe", "space_group": "F-43m", "property": "band gap", "method": {"name": "HSE06, without phonons or spin–orbit coupling, but for the values that name the coupling", "program": "dft", "known_error": "In our tests on eight chalcogenides of divalent manganese, HSE06 missed the measured gap by 0.3 eV on average, and was about 1 eV too narrow in the one oxide."}, "notes": ["Whether the gap is direct is judged in the zone of the magnetic cell, which is 4 times as large as the crystal's primitive cell and folds its bands.", "Excitations within a partly filled d shell can absorb light far below this gap.", "That is with the moments along c, and is only an estimate, since a magnet's band edges may be other states in the two methods.", "The remaining notes are on the crystal's structure and ground state.", "r²SCAN+rVV10 can choose the wrong magnetic order, or give one to a crystal that really has none."], "caution": "The crystal's structure or ground state is in some doubt; see the notes after the results.", "values": {"band_gap_eV": 2.79, "gap_type": "direct", "least_direct_gap_eV": 2.79, "band_gap_with_spin_orbit_eV": 2.64}, "measured": ["Measured on MnTe (zincblende, F-43m): band gap 3.2 eV (film, s-p bandgap, MBE epilayer, optical reflectance).", "Measured on MnTe (zincblende, F-43m): band gap 3.2 eV (film, metastable, MBE-grown).", "Measured on MnTe (zincblende, F-43m): band gap 3.2 eV (film).", "Measured on MnTe (zincblende, F-43m): band gap 3.18 eV (film, 10 K)."], "structure": {"cell": {"a": 6.272}, "sites": [["Mn", "4a", 0, 0, 0], ["Te", "4c", 0.25, 0.25, 0.25]], "relaxed_in": "r²SCAN+rVV10", "starting_structure": "a calculated one from the Open Quantum Materials Database"}, "ground_state": {"method": "r²SCAN+rVV10", "program": "dft", "energy_above_hull_meV_per_atom": 29, "band_gap_eV": 1.95, "band_gap_with_spin_orbit_eV": 1.8, "magnetic_order": "antiferromagnetic"}, "notes_on_the_results": {"notes": ["The gap with spin–orbit coupling is HSE06's, less the 0.15 eV that the coupling takes from the gap in r²SCAN+rVV10 on this structure.", "The remaining notes are on the crystal's structure and ground state.", "The crystal lies 29 meV per atom above another structure of this formula, one from our own calculations in space group P4/nmm.", "Another structure of this formula, a measured one (COD 1537607) in space group P6_3/mmc, lies 17 meV per atom below the crystal.", "In its magnetic order, a distortion strains the crystal by up to 0.4%, which is averaged out in the structure that is given."]}, "run_times": {"this_property": ["HSE06 single point with band energies (8 atoms, 32 k-points, bands at 3 k-points, spin-polarised): 29 s on 16 vCPUs (AMD EPYC)."]}}